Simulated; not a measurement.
{"series": "Permittivity and gap: perovskite CaTiO₃ with 1 Ga for Ti and 1 M for Ti in 8 formula units, in the lowest arrangement found, stress-free", "what_changes": "M", "about": "These values are gathered from the members' own records, and the series may have further members that aren't given here. A pair of members is compared in the methods that have both. The methods disagree on it if two put it in opposite orders, each by more than any stated margin, and it's otherwise too close to tell if one is within that margin. Signs are counted likewise. A percentage is null where the mean size is within the margin. Agreement between methods doesn't show that they're right.", "quantities": [{"quantity": "1000 over the mean static permittivity", "methods_and_checks": ["DFT in VASP at 0 K, in small ordered cells, from structures that the learned potential PET-MAD proposed. Each functional has its own relaxations. A ferroelectric cell's permittivity is that of one frozen domain. So a dopant or strain that makes it more polar can lower it here, and yet raise it at room temperature, by bringing the Curie point nearer. No such permittivity has a check against measurements. Of the checks against measurements that bear on such cells, r²SCAN+rVV10 passed 2 and missed 3, as the members' records say. It missed the check of changes with doping and alloying. A doped cell is one arrangement in one shape of cell, either of which can decide the sign of a change. Undoped CaTiO₃'s permittivity in r²SCAN+rVV10 is about 290 to 590 along its axes, against a measured 170 at room temperature (quoted by Železný and others)."], "members": [{"member": "Nb", "note": "As the cell repeats, its added Nb and Ga atoms form endless rows of sites under 4 Å apart. By formal charges, its ions' shifts give a polarisation in µC/cm² of 3.5 in r²SCAN+rVV10, 4.5 in PBEsol and 1.3 in the LDA. Its own record lists a doubt.", "r²SCAN+rVV10": 5.2, "PBEsol": 5.6, "LDA": 5.5}, {"member": "Ta", "note": "As the cell repeats, its added Ta and Ga atoms form endless rows of sites under 4 Å apart. By formal charges, its ions' shifts give a polarisation in µC/cm² of 3.4 in r²SCAN+rVV10, 3.9 in PBEsol and 1.4 in the LDA. Its own record lists a doubt.", "LDA": 5.9}]}, {"quantity": "the permittivity between fields of ±1 MV/cm along the most polarisable axis", "methods_and_checks": ["DFT in VASP at 0 K, in small ordered cells, from structures that the learned potential PET-MAD proposed. Each functional has its own relaxations. Of the checks against measurements that bear on such cells, r²SCAN+rVV10 passed none and missed 1, as the members' records say. A doped cell is one arrangement in one shape of cell, either of which can decide the sign of a change."], "members": [{"member": "Nb", "note": "As the cell repeats, its added Nb and Ga atoms form endless rows of sites under 4 Å apart. The field switches it in PBEsol. Its own record lists a doubt.", "PBEsol": 160.0, "LDA": 120.0}, {"member": "Ta", "note": "As the cell repeats, its added Ta and Ga atoms form endless rows of sites under 4 Å apart. The field switches it in PBEsol. Its own record lists a doubt.", "LDA": 121.0}]}, {"quantity": "the gap, in eV", "methods_and_checks": ["DFT in VASP at 0 K, in small ordered cells, from structures that the learned potential PET-MAD proposed. Each functional has its own relaxations, but for the hybrids and any G₀W₀, which are on the r²SCAN+rVV10 structures. Of the checks against measurements that bear on such cells, HSE06 passed 1 and missed none, as the members' records say. A doped cell is one arrangement in one shape of cell, either of which can decide the sign of a change."], "members": [{"member": "Nb", "note": "As the cell repeats, its added Nb and Ga atoms form endless rows of sites under 4 Å apart. Its own record lists a doubt.", "r²SCAN+rVV10": 2.74, "PBEsol": 2.4, "LDA": 2.34, "HSE06": 3.88, "dielectric-dependent hybrid": 3.91}, {"member": "Ta", "note": "As the cell repeats, its added Ta and Ga atoms form endless rows of sites under 4 Å apart. Its own record lists a doubt.", "r²SCAN+rVV10": 2.8, "PBEsol": 2.44, "LDA": 2.42, "HSE06": 3.98, "dielectric-dependent hybrid": 4.01}], "agreement": {"margin": 0.02, "all methods": {"on_each_member's_sign": {"agree": 2, "disagree": 0}, "on_each_pair's_order": {"agree": 1, "disagree": 0}}, "PBEsol against r²SCAN+rVV10": {"on_each_member's_sign": {"agree": 2, "disagree": 0}, "on_each_pair's_order": {"agree": 1, "disagree": 0}, "mean_difference": -0.35, "mean_absolute_difference_as_percent_of_the_mean_size": 12.6, "mean_absolute_difference_in_changes_between_members_as_percent_of_their_mean_size": 33.3}, "LDA against r²SCAN+rVV10": {"on_each_member's_sign": {"agree": 2, "disagree": 0}, "on_each_pair's_order": {"agree": 1, "disagree": 0}, "mean_difference": -0.39, "mean_absolute_difference_as_percent_of_the_mean_size": 14.1, "mean_absolute_difference_in_changes_between_members_as_percent_of_their_mean_size": 33.3}, "HSE06 against r²SCAN+rVV10": {"on_each_member's_sign": {"agree": 2, "disagree": 0}, "on_each_pair's_order": {"agree": 1, "disagree": 0}, "mean_difference": 1.16, "mean_absolute_difference_as_percent_of_the_mean_size": 41.9, "mean_absolute_difference_in_changes_between_members_as_percent_of_their_mean_size": 66.7}, "dielectric-dependent hybrid against r²SCAN+rVV10": {"on_each_member's_sign": {"agree": 2, "disagree": 0}, "on_each_pair's_order": {"agree": 1, "disagree": 0}, "mean_difference": 1.19, "mean_absolute_difference_as_percent_of_the_mean_size": 43.0, "mean_absolute_difference_in_changes_between_members_as_percent_of_their_mean_size": 66.7}}}]}